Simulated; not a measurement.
{"formula": "Bi2S2ICl", "space_group": "Pmm2", "property": "band gap under pressure", "method": {"name": "r²SCAN+rVV10, from cells of slightly less and more volume with the shape and atoms relaxed, at 0 K", "program": "dft", "known_error": "In our tests of r²SCAN on nine mostly stiff crystals without moments, the gap's dE/d ln V was on average 1.0 eV from the measured one and its dE/dP 7 meV per GPa, though a soft crystal's error per GPa can be many times that."}, "notes": ["Its molecules, chains or layers are only weakly bound to one another, so the modulus, and any slope per GPa, is rough.", "The remaining notes are on the crystal's structure and ground state.", "Without spin–orbit coupling, the gap in r²SCAN+rVV10 of a compound of Pb, Bi or Po can be far wider than the real one, as it is in PbTe and Bi₂Te₃.", "With spin–orbit coupling a gap in r²SCAN+rVV10 is usually too narrow, so it needn't be nearer the real one than the gap without."], "caution": "Some of these results are doubtful; see the notes after them.", "values": {"gap_slope_with_pressure_meV_per_GPa": -136, "gap_slope_with_log_volume_eV": 2.44, "least_direct_gap_slope_with_log_volume_eV": 2.76, "hydrostatic_bulk_modulus_GPa": 17.9}, "structure": {"cell": {"a": 4.15, "b": 5.547, "c": 8.172}, "sites": [["Bi", "1a", 0, 0, 0], ["Bi", "1d", 0.5, 0.5, 0.2837], ["S", "1b", 0, 0.5, 0.0519], ["S", "1c", 0.5, 0, 0.231], ["I", "1b", 0, 0.5, 0.5613], ["Cl", "1c", 0.5, 0, 0.774]], "relaxed_in": "r²SCAN+rVV10", "starting_structure": "a calculated one, made by putting other elements into a structure from the Materials Project or the Crystallography Open Database and relaxing it with the learned potential PET-OMat"}, "ground_state": {"method": "r²SCAN+rVV10", "program": "dft", "energy_above_hull_meV_per_atom": 57, "band_gap_eV": 1.52, "band_gap_with_spin_orbit_eV": 0.73, "magnetic_order": "none"}, "notes_on_the_results": {"notes": ["With 2% less and more volume (steps of 0.02 in ln V), and the shape and atoms relaxed, the pressure changes by +0.40 and −0.31 GPa, which is a bulk modulus of 17.9 GPa. Each 1% of volume changes a by 0.10%, b by 0.04% and c by 0.87%.", "The r²SCAN+rVV10 gap changes by −52 meV when squeezed and by +46 meV when stretched, so dE/d ln V is 2.44 eV and dE/dP is −136.5 meV per GPa.", "The least direct gap changes by −55 meV when squeezed and by +55 meV when stretched, so its dE/d ln V is 2.76 eV and its dE/dP is −154.6 meV per GPa.", "A small strain leads to a lower energy, so the structure may be unstable, and these results are for it with its symmetry kept.", "Spin–orbit coupling more than halves the gap in r²SCAN+rVV10, so these values, which leave it out, may be far off.", "The remaining notes are on the crystal's structure and ground state.", "The crystal's relaxation moved far from the starting structure."]}, "run_times": {"this_property": ["r²SCAN+rVV10 relaxation in a fixed cell, 6 runs (6 atoms, 210 k-points): from 9 s (1 step) to 21 s (3 steps) on 16 vCPUs, summing to 92 s.", "r²SCAN+rVV10 single point with band energies, 3 runs (6 atoms, 48 k-points, bands at 61 k-points): 18 to 19 s each on 4 vCPUs (Intel Xeon), summing to 55 s.", "Together these used 28 vCPU-minutes."]}}